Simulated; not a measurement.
{"formula": "Cu3SbSe3", "space_group": "Pnma", "property": "the band gap in LAK, TASK, mTASK or HLE17, semilocal stand-ins for a hybrid", "method": {"name": "a meta-GGA made for gaps, starting from the crystal as relaxed in r²SCAN", "program": "VASP 6.6.1", "settings": {"functional": "mTASK"}, "run_in": "mTASK", "in_general": "Each meta-GGA is self-consistent on the ground state's structure and magnetic order, without spin–orbit coupling. Against measured gaps, our mean signed errors for s–p semiconductors and for insulators over 4.5 eV were: TASK +0.1 and −0.5 eV, mTASK +0.4 and +0.5, LAK −0.2 and −2.4, HLE17 −0.3 and −1.7, and r²SCAN −0.6 and −2.5. All were low for oxides with empty d shells, and TASK averaged −0.7 in oxides and fluorides. VASP gives the levels, and our own scripts find the band edges. Any check in GPAW calls Libxc through a wrapper of our own for LAK and HLE17, and makes some of its PAW files afresh."}, "structure": {"cell": {"a": 8.017, "b": 10.604, "c": 6.829}, "sites": [["Cu", "4c", 0.209, 0.25, 0.0532], ["Cu", "8d", 0.1034, 0.0508, 0.2269], ["Sb", "4c", 0.2472, 0.25, 0.6165], ["Se", "4c", 0.0089, 0.25, 0.3555], ["Se", "8d", 0.1576, 0.0598, 0.8449]], "relaxed_in": "r²SCAN", "starting_structure": "a measured one from the Crystallography Open Database"}, "values": {"band_gap_in_mTASK_in_eV": 0.99, "excess_of_the_least_direct_gap_over_the_band_gap_in_mTASK_in_eV": 0.19}, "notes_on_the_results": {"notes": ["Band gap in mTASK, by VASP, on the structure that r²SCAN gave: 0.99 eV, indirect, from Γ to a point near k = (0, 0.22, 0.25). At their nearest, the two edges' k-points lie 0.27 Å⁻¹ apart. The least direct gap is 1.18 eV, at a point near k = (0.17, 0, 0). Here k is in the reciprocal axes of the conventional cell.", "Band gap in r²SCAN itself, by our DFT code in the ground state: 0.73 eV, indirect, from Γ to the zone-boundary point k = (0, 0.5, 0.5)."]}, "run_times": {"this_calculation": ["VASP, mTASK ground state and band-edge search (28 atoms, 36 k-points): 69 min on 16 vCPUs (AMD EPYC)."]}}